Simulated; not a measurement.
{"formula": "HgCr2S4", "space_group": "Fd-3m", "property": "relaxed structure and ground state", "method": {"name": "r²SCAN+rVV10", "program": "dft", "spin_orbit_shift_from": {"band gap": "r²SCAN+rVV10+SOC", "formation energy": "r²SCAN+rVV10+SOC"}, "in_general": "The crystal is relaxed with density functional theory in a plane-wave PAW code, using r²SCAN+rVV10, with spin. That is r²SCAN, a meta-GGA functional, with the nonlocal rVV10 term for dispersion forces. DFT starts from a learned potential's guess (PET-MAD or PET-OMat) where that lies near the starting structure, and from the starting structure too where the guess goes far. A few collinear magnetic orders are tried wherever a moment survives, and the relaxation keeps the starting symmetry unless such an order lowers it. All this is at 0 K, for perfectly ordered crystals, without zero-point energy, spin–orbit coupling or a Hubbard U."}, "structure": {"origin_choice": 2, "cell": {"a": 10.253}, "sites": [["Hg", "8a", 0.125, 0.125, 0.125], ["Cr", "16d", 0.5, 0.5, 0.5], ["S", "32e", 0.2657, 0.2657, 0.2657]], "relaxed_in": "r²SCAN+rVV10", "starting_structure": "a calculated one from the Materials Project", "before_relaxation": {"space_group": "Fd-3m", "origin_choice": 2, "cell": {"a": 10.3}, "sites": [["Hg", "8a", 0.125, 0.125, 0.125], ["Cr", "16d", 0.5, 0.5, 0.5], ["S", "32e", 0.2659, 0.2659, 0.2659]]}}, "values": {"volume_Å3_per_atom": 19.25, "density_g_per_cm3": 5.33, "formation_energy_eV_per_atom": -0.862, "cohesive_energy_eV_per_atom": 3.8, "band_gap_eV": 0.38, "least_direct_gap_eV": 0.46, "formation_energy_with_spin_orbit_eV_per_atom": -0.868, "band_gap_with_spin_orbit_eV": 0.35, "magnetic_order": "ferromagnetic", "net_spin_moment_μB_per_formula_unit": 6.0, "largest_atomic_spin_moment_μB": 2.78}, "notes_on_the_results": {"notes": ["Relaxed HgCr₂S₄: space group Fd-3m, 14 atoms in the primitive cell, 19.25 Å³ per atom, 5.33 g/cm³", "Neighbours: Hg has 4 S at 2.50 Å [HgS₄ tetrahedron]. Cr has 6 S at 2.41 Å [CrS₆ octahedron, angles 82 to 98°]. S has 3 Cr at 2.41 Å and 1 Hg at 2.50 Å. The shortest Cr–Cr distance is 3.63 Å.", "Formation energy: −0.862 eV per atom, from solid Hg (space group R-3m), antiferromagnetic bcc Cr (space group Im-3m) and orthorhombic S₈ (space group Fddd).", "Magnetism: ferromagnetic, with a net moment of 6.00 μB per formula unit (μ₀M = 0.519 T). The moments within atomic spheres, whose radii are about 0.4 of each atom's shortest bond and so grow with it, are Cr 2.78, S −0.07 μB.", "This is the lowest state found from six collinear starts. On the structure relaxed from parallel spins, rougher runs with fewer k-points give the states these energies in meV per Cr, by the share of Cr–Cr pairs that are opposed: parallel, 0; 1/4 at 3.63 Å and half at 6.28 Å, +11.8; 1/3 at 3.63 Å and 2/3 at 6.28 Å, +15.1; 2/3 at 3.63 Å and 1/3 at 6.28 Å, +42. With each relaxed and with the full k-points, the best other state lies 11.5 meV per Cr higher. The gap depends on that small lead: on the k-points of the final runs in r²SCAN+rVV10, the opposed order at +11.5 meV per Cr has a gap about 0.8 eV wider than this one's. The list leaves out further states, from +50 up.", "Band gap (r²SCAN+rVV10): 0.38 eV, from the top of the valence bands at a point near k = (0.22, 0.22, 0) in the majority spin to the bottom of the conduction bands at Γ in the other. At their nearest, the two edges' k-points lie 0.19 Å⁻¹ apart. The least direct gap within one spin is 0.46 eV, at Γ. Here k is in the reciprocal axes of the conventional cell.", "Band gap in r²SCAN+rVV10, with spin–orbit coupling: 0.35 eV, against 0.38 eV without it. The gaps alone don't show whether the coupling has inverted the bands.", "Spin moments in μB with the coupling (and without it, on the same k-mesh), started from the ground state's own along c: Cr 2.78 (2.78), net 6.00 (6.00) per formula unit. Orbital moments aren't counted.", "In r²SCAN+rVV10 the coupling lowers the formation energy by 0.006 eV per atom, to −0.868."]}, "run_times": {"this_calculation": ["r²SCAN+rVV10 single point, 7 runs (14 atoms): from 7 s (4×4×4 k-mesh, light settings) to 22 s (6×6×6 k-mesh, spin-polarised) on 4 vCPUs (Intel Xeon), summing to 88 s.", "r²SCAN+rVV10 single point, 4 runs (28 atoms, spin-polarised): from 9 s to 32 s (both of those: 32 k-points, light settings) on 16 vCPUs, summing to 66 s.", "r²SCAN+rVV10 relaxation, 2 runs (spin-polarised): 9 s (14 atoms, 4×4×4 k-mesh, 5 steps) and 15 s (28 atoms, 25 k-points, 4 steps) on 16 vCPUs (Intel Xeon).", "r²SCAN+rVV10 single point with band energies, 2 runs (14 atoms, 6×6×6 k-mesh, spin-polarised): 5 s (bands at 11 k-points) and 11 s (bands at 33 k-points) on 16 vCPUs.", "r²SCAN+rVV10+SOC single point with band energies, 2 runs (14 atoms, 4×4×4 k-mesh): 46 s (bands at 11 k-points) and 1.8 min (with a search for the band edges over many further k-points) on 16 vCPUs (AMD EPYC).", "Together these used 76 vCPU-minutes."]}}